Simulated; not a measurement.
{"material": "amorphous SiO₂/largely crystalline HfO₂ with an oxide layer of 75% Al and 25% V", "family": "dipole layers between amorphous silica and largely crystalline hafnia", "design": {"dopant": "V", "codopant": "Al", "share": 75}, "added_cations_1e14_per_cm2": {"Al": 5.44, "V": 1.81}, "method": "Learned potentials made this structure. NEP89 quenched the two films, and PET-MAD relaxed them, and then, with every mass set to 25 u, melted the middle of the stack at 5000 K, held it at 3200 K for 4.5 ps, cooled it to 1400 K in 9 ps and then to 100 K, and relaxed it. r²SCAN at 500 eV (PAW, Γ point, dipole correction) then relaxed it for up to 12 steps, towards 0.12 eV/Å. Atoms tagged 0 stayed where the potentials put them, and those tagged 2 moved as one body. The undoped stacks' and crystalline oxides' values were calculated beforehand in the DFT code, with the same PAW files. A threshold shift is the vacuum step of a blank, which is the same stack with a layer of HfO₂, less this stack's.", "check_against_measurements": "This method missed its check: for six elements, differences between mean shifts were 0.32 V off, where 0.25 was allowed and predicting no change gives 0.44. That supports a large change's direction, and not its size. The other quantities are unchecked. Measured with Al alone, in other stacks: +40 mV for each 10¹⁴/cm² (Suarez-Segovia et al., IEEE Electron Device Letters), and +0.12 V for 0.56 nm of its oxide (Zheng et al., IEEE Transactions on Electron Devices, 2022). No measured shift was compared for V.", "limits": "There is no silicon channel, gate metal or fixed charge, and the layer was put at the interface by hand. The potentials have no explicit long-range electrostatics. PET-MAD's energies favour large dipoles more than r²SCAN's do, so it probably exaggerates differences between layers. The slab's free faces can set its gap. The melt's height is fixed by an assumed volume for each oxide, which the added thickness mostly repeats.", "note": "This is one small glass. Its step scatters from glass to glass by 0.6 to 1.2 V, depending on the layer, so only the mean of many is a prediction. A state's shares are as the DFT code divides it among the atoms, and another division would give other shares.", "zero_of_the_shifts": "The blank only adds HfO₂ to HfO₂, which should shift nothing, yet its vacuum step lies 0.26 ± 0.05 V from that of the stack with no layer, for an unknown cause. So the zero of these shifts is unsure by about that much, and those from the blank were mostly more negative than the measured ones.", "threshold_shift_of_all_cells_V": {"mean": 0.284, "standard_error": 0.077, "cells": 127, "mean_from_the_stack_with_no_layer": 0.555}, "r2SCAN": {"vacuum_step_hafnia_less_silica_eV": -1.843, "slab_gap_eV": 1.617, "highest_filled_state_shares": {"Si": 0.0, "O": 0.94, "Hf": 0.04, "V": 0.0, "Al": 0.01}, "lowest_empty_state_shares": {"Si": 0.0, "O": 0.25, "Hf": 0.03, "V": 0.72, "Al": 0.0}, "threshold_shift_V": -0.299, "largest_force_left_eV_per_angstrom": 0.29, "dopants": {"Al": {"effective_coordination_number": 4.38, "oxygen_bond_angstrom": 1.814, "share_of_its_oxygens_on_Si": 0.38, "share_of_its_oxygens_on_Hf": 0.71}, "V": {"effective_coordination_number": 3.45, "oxygen_bond_angstrom": 1.73, "share_of_its_oxygens_on_Si": 0.0, "share_of_its_oxygens_on_Hf": 0.86}}, "Si_O_Si_bridges": 41, "oxygens_on_one_Si": 14, "O_O_bonds": 0}, "structure_from_the_learned_potentials": {"cell_angstrom": [10.5, 10.5, 29.0], "elements": "Si Si O O O Si O Si Si O O Si O O Si O O O O O O Si O O Si Si Si Si O O O Si O O O O Si O Si O O O O O Si O O O Si O O Si O Si O O Si O O O Si O Si O O O O O Si O Si O Hf O Hf O O O O O O O O O Hf Hf Hf Hf O O O O O O O Hf Hf Hf O O O O O Hf Hf O O O O Hf O Hf O O O Hf O Hf Hf O Hf O O Hf O O O O Hf Hf Hf O Hf O O O O O Hf O Hf O O O O O O O V O Al Al O Al O Al O Al O O O V O Al O O", "tags": "1101001110111000010010110100001001100010000000110111110001011111001110111111111111212121212221121122212222212222121221221212122121211121211112221111111111111111111111", "positions_angstrom": [[0.999, 1.533, 12.117], [5.694, 7.496, 9.614], [6.332, 1.3, 5.296], [4.172, 4.376, 12.799], [5.314, 8.679, 8.504], [4.929, 1.329, 6.15], [4.374, 1.875, 11.897], [7.507, 3.718, 10.593], [3.392, 8.667, 15.535], [9.841, 3.925, 7.023], [5.849, 3.782, 10.7], [8.496, 1.083, 11.943], [1.253, 3.075, 11.622], [1.359, 10.039, 5.543], [8.41, 9.022, 7.49], [3.289, 8.158, 5.723], [5.456, 6.79, 6.519], [8.054, 4.717, 11.735], [3.045, 9.826, 7.736], [9.927, 9.384, 7.061], [4.416, 6.603, 10.112], [8.284, 3.799, 7.485], [2.996, 2.447, 9.778], [10.065, 1.037, 11.609], [10.483, 0.13, 6.188], [10.009, 7.262, 12.419], [7.74, 1.018, 6.07], [6.879, 6.454, 7.214], [4.402, 2.863, 6.23], [0.426, 1.409, 7.058], [8.005, 10.086, 19.248], [3.821, 6.833, 6.502], [3.861, 0.31, 5.46], [6.276, 3.065, 13.163], [1.126, 1.136, 13.667], [8.003, 7.577, 6.885], [0.567, 2.962, 7.449], [3.082, 6.84, 7.98], [1.726, 3.439, 10.097], [7.867, 2.301, 7.057], [8.279, 9.181, 9.082], [9.19, 0.723, 5.317], [6.716, 6.516, 8.833], [3.444, 5.372, 5.876], [4.472, 10.071, 8.509], [1.948, 3.514, 6.875], [8.264, 1.469, 13.532], [4.261, 0.042, 10.024], [2.856, 9.693, 6.105], [0.01, 8.615, 13.281], [7.838, 2.161, 10.954], [3.384, 5.753, 9.168], [6.569, 8.11, 10.819], [7.242, 2.501, 14.298], [8.104, 3.951, 9.077], [0.556, 2.949, 9.068], [3.469, 4.04, 6.825], [2.696, 9.159, 14.19], [7.447, 10.14, 6.852], [0.828, 1.986, 16.94], [5.122, 3.295, 12.079], [2.107, 0.58, 11.374], [4.531, 5.451, 14.021], [1.52, 4.009, 14.558], [3.98, 4.497, 8.33], [5.157, 0.792, 7.683], [2.159, 5.02, 9.969], [7.955, 10.106, 11.588], [3.453, 1.223, 10.751], [7.414, 4.981, 6.789], [8.049, 8.799, 10.649], [9.268, 7.798, 11.081], [7.311, 6.501, 19.61], [0.502, 7.583, 18.156], [7.629, 1.624, 19.439], [4.433, 2.55, 17.783], [7.107, 7.776, 18.099], [3.286, 6.03, 18.349], [6.215, 9.808, 16.891], [8.463, 1.767, 17.58], [6.565, 4.232, 17.273], [9.408, 2.752, 19.92], [2.354, 9.646, 23.695], [5.654, 0.552, 18.838], [2.352, 2.961, 22.17], [6.717, 8.089, 15.996], [5.851, 8.21, 22.175], [5.026, 0.936, 16.65], [4.102, 6.807, 21.689], [5.954, 2.713, 20.08], [9.353, 9.642, 23.7], [7.602, 9.329, 21.883], [2.351, 1.585, 23.642], [8.477, 5.283, 18.744], [0.25, 10.122, 18.45], [4.104, 0.296, 23.267], [9.547, 8.056, 15.145], [8.382, 4.743, 16.769], [2.352, 6.836, 23.645], [0.602, 9.329, 21.88], [0.605, 6.808, 21.688], [7.814, 8.814, 14.604], [0.602, 4.079, 21.877], [5.852, 2.962, 22.17], [7.603, 0.295, 23.268], [2.35, 4.394, 23.696], [7.6, 6.809, 21.689], [2.943, 0.183, 19.191], [4.101, 1.558, 21.686], [7.603, 5.545, 23.268], [0.605, 1.557, 21.684], [9.352, 2.961, 22.169], [2.321, 2.878, 19.879], [5.854, 4.39, 23.699], [2.267, 7.855, 19.987], [4.102, 5.545, 23.271], [7.604, 1.557, 21.685], [4.055, 1.729, 19.628], [0.603, 5.545, 23.267], [9.353, 6.832, 23.643], [0.556, 3.391, 18.897], [4.103, 4.08, 21.882], [8.242, 6.562, 16.039], [9.352, 8.211, 22.174], [5.875, 8.17, 20.141], [4.105, 9.332, 21.878], [9.352, 1.581, 23.638], [5.428, 5.752, 19.297], [2.353, 8.212, 22.172], [9.881, 0.508, 16.884], [0.603, 0.296, 23.266], [0.9, 5.298, 19.27], [4.661, 4.538, 17.469], [0.58, 6.476, 15.302], [5.852, 9.639, 23.704], [3.463, 10.033, 16.548], [9.353, 4.392, 23.697], [10.383, 4.433, 17.134], [1.355, 6.009, 17.137], [8.023, 3.928, 14.723], [2.193, 9.179, 18.231], [5.853, 1.58, 23.637], [7.603, 4.08, 21.88], [5.85, 6.831, 23.645], [9.381, 7.77, 20.029], [4.842, 7.999, 15.392], [2.442, 7.817, 16.581], [4.243, 8.372, 18.479], [4.124, 7.07, 19.519], [8.901, 6.642, 13.473], [9.331, 8.913, 18.653], [6.347, 9.356, 18.716], [8.957, 9.081, 16.928], [1.161, 9.893, 13.956], [6.071, 5.948, 13.759], [0.558, 6.914, 19.866], [2.426, 4.114, 17.088], [7.676, 5.32, 13.348], [4.542, 4.867, 15.565], [0.229, 9.851, 15.444], [3.301, 2.06, 15.507], [1.961, 2.952, 15.831], [3.164, 6.323, 13.997], [1.523, 5.746, 13.893], [6.36, 1.758, 15.43], [0.725, 6.225, 12.405]]}, "structure_after_r2SCAN": {"cell_angstrom": [10.5, 10.5, 29.0], "elements": "Si Si O O O Si O Si Si O O Si O O Si O O O O O O Si O O Si Si Si Si O O O Si O O O O Si O Si O O O O O Si O O O Si O O Si O Si O O Si O O O Si O Si O O O O O Si O Si O Hf O Hf O O O O O O O O O Hf Hf Hf Hf O O O O O O O Hf Hf Hf O O O O O Hf Hf O O O O Hf O Hf O O O Hf O Hf Hf O Hf O O Hf O O O O Hf Hf Hf O Hf O O O O O Hf O Hf O O O O O O O V O Al Al O Al O Al O Al O O O V O Al O O", "tags": "1101001110111000010010110100001001100010000000110111110001011111001110111111111111212121212221121122212222212222121221221212122121211121211112221111111111111111111111", "positions_angstrom": [[0.983, 1.557, 12.114], [5.706, 7.502, 9.617], [6.332, 1.3, 5.296], [4.339, 4.411, 12.862], [5.314, 8.679, 8.504], [4.929, 1.329, 6.15], [4.422, 1.931, 11.873], [7.559, 3.731, 10.578], [3.649, 8.705, 15.052], [9.841, 3.925, 7.023], [5.91, 3.842, 10.69], [8.55, 1.101, 11.918], [1.229, 3.082, 11.605], [1.359, 10.039, 5.543], [8.41, 9.022, 7.49], [3.289, 8.158, 5.723], [5.456, 6.79, 6.519], [8.226, 4.721, 11.647], [3.045, 9.826, 7.736], [9.927, 9.384, 7.061], [4.428, 6.602, 10.115], [8.284, 3.799, 7.485], [2.977, 2.422, 9.786], [10.105, 1.001, 11.529], [10.483, 0.13, 6.188], [10.193, 7.408, 12.321], [7.74, 1.018, 6.07], [6.879, 6.454, 7.214], [4.402, 2.863, 6.23], [0.426, 1.409, 7.058], [8.0, 10.845, 18.749], [3.821, 6.833, 6.502], [3.861, 0.31, 5.46], [6.415, 3.015, 13.059], [1.013, 1.148, 13.688], [8.003, 7.577, 6.885], [0.567, 2.962, 7.449], [3.082, 6.84, 7.98], [1.724, 3.435, 10.084], [7.867, 2.301, 7.057], [8.279, 9.181, 9.082], [9.19, 0.723, 5.317], [6.716, 6.516, 8.833], [3.444, 5.372, 5.876], [4.472, 10.071, 8.509], [1.948, 3.514, 6.875], [8.453, 1.556, 13.536], [4.246, 0.04, 10.03], [2.856, 9.693, 6.105], [0.153, 8.758, 13.225], [7.877, 2.174, 10.948], [3.395, 5.759, 9.166], [6.592, 8.119, 10.819], [7.399, 2.629, 14.225], [8.104, 3.951, 9.077], [0.556, 2.949, 9.068], [3.469, 4.04, 6.825], [2.931, 9.106, 13.678], [7.447, 10.14, 6.852], [1.184, 2.266, 16.348], [5.211, 3.323, 12.063], [2.168, 0.611, 11.501], [4.837, 5.602, 13.912], [1.611, 4.145, 14.083], [3.98, 4.497, 8.33], [5.157, 0.792, 7.683], [2.181, 5.006, 9.974], [7.932, 10.156, 11.586], [3.481, 1.236, 10.772], [7.414, 4.981, 6.789], [8.049, 8.843, 10.65], [9.33, 7.92, 11.061], [7.503, 7.052, 19.201], [0.534, 7.935, 17.546], [7.505, 2.398, 18.821], [4.327, 2.884, 17.372], [7.524, 8.476, 17.841], [3.418, 6.237, 18.184], [6.151, 10.084, 16.558], [8.936, 2.41, 17.092], [6.895, 4.017, 17.433], [9.229, 3.33, 19.563], [2.274, 10.187, 23.228], [5.623, 1.035, 18.44], [2.272, 3.503, 21.703], [6.959, 8.447, 15.691], [5.772, 8.752, 21.708], [4.932, 1.195, 16.294], [4.022, 7.349, 21.222], [5.737, 3.301, 19.616], [9.274, 10.183, 23.233], [7.522, 9.871, 21.416], [2.272, 2.127, 23.175], [8.64, 5.726, 18.456], [0.211, 10.609, 17.951], [4.024, 0.838, 22.8], [9.8, 8.152, 15.075], [8.551, 4.862, 16.602], [2.273, 7.377, 23.178], [0.523, 9.87, 21.412], [0.526, 7.35, 21.221], [8.089, 8.828, 14.232], [0.522, 4.62, 21.41], [5.773, 3.504, 21.703], [7.524, 0.836, 22.801], [2.27, 4.936, 23.229], [7.521, 7.351, 21.222], [2.932, 0.591, 18.377], [4.021, 2.1, 21.219], [7.523, 6.087, 22.801], [0.525, 2.099, 21.217], [9.273, 3.503, 21.702], [2.257, 3.31, 19.465], [5.774, 4.932, 23.232], [2.215, 8.37, 19.488], [4.022, 6.087, 22.804], [7.524, 2.099, 21.218], [3.908, 2.063, 19.166], [0.524, 6.086, 22.8], [9.273, 7.374, 23.176], [0.462, 3.908, 18.722], [4.023, 4.621, 21.415], [8.339, 6.76, 15.925], [9.273, 8.753, 21.707], [5.834, 8.704, 19.644], [4.026, 9.873, 21.411], [9.273, 2.123, 23.171], [5.692, 6.313, 18.725], [2.274, 8.753, 21.706], [10.11, 0.997, 16.27], [0.524, 0.838, 22.799], [0.959, 5.804, 18.93], [4.963, 4.775, 17.369], [0.799, 6.607, 15.019], [5.772, 10.181, 23.237], [3.566, 10.185, 15.908], [9.274, 4.934, 23.23], [10.553, 4.674, 16.869], [1.606, 6.279, 16.846], [8.136, 4.094, 14.581], [2.068, 9.581, 17.414], [5.774, 2.121, 23.17], [7.524, 4.621, 21.413], [5.77, 7.372, 23.178], [9.441, 8.402, 19.546], [5.146, 8.155, 14.989], [2.73, 7.906, 16.176], [4.152, 8.708, 17.977], [4.16, 7.538, 19.088], [9.195, 6.651, 13.379], [9.164, 9.573, 18.161], [6.443, 9.934, 18.352], [8.988, 9.686, 16.355], [1.426, 9.913, 13.816], [6.296, 6.066, 13.412], [0.572, 7.492, 19.365], [2.739, 4.574, 16.447], [7.904, 5.443, 13.19], [5.164, 5.197, 15.502], [0.869, 9.77, 15.52], [3.6, 2.331, 14.958], [2.272, 3.26, 15.38], [3.429, 6.41, 13.938], [1.773, 5.911, 13.63], [6.529, 1.975, 15.401], [0.999, 6.501, 12.177]]}, "run_times": ["melt and quench of 2 cells with the learned potential PET-MAD, 64 runs (166 atoms): 2,394 to 5,449 s each on 4 vCPUs (AMD EPYC, Intel Xeon).", "r²SCAN relaxation, 128 runs (166 atoms): 111 to 646 s each on 16 vCPUs (AMD EPYC, Intel Xeon).", "HSE06 single point, 4 runs (166 atoms): 408 to 1,117 s each on 16 vCPUs (AMD EPYC, Intel Xeon)."]}